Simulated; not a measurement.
{"formula": "Rb2Mg(SeO4)2·6H2O", "space_group": "P2_1/c", "property": "spin–orbit splittings at the band edges", "method": {"name": "r²SCAN with spin–orbit coupling", "program": "dft", "known_error": "In our tests on 11 semiconductors with no atom heavier than tellurium, r²SCAN's split-off energies were typically 5% under the measured ones (in Carrier and Wei, arXiv:cond-mat/0403409), while its gaps are usually too narrow, and its spin splittings have had only one test against measurement (Sakano et al., arXiv:1205.3005)."}, "notes": ["The bands, and so the gap, were made self-consistent with spin–orbit coupling, with no atom moved.", "The crystal has an inversion, which with time reversal keeps every level twofold, so no band's spins are split.", "Coordinates of k are in the reciprocal axes of the conventional cell.", "The remaining notes are on the crystal's structure and ground state.", "The gap in r²SCAN is typically 20 to 30% too narrow, by our tests."], "values": {"r²SCAN_gap_without_the_coupling_eV": 4.94, "r²SCAN_gap_with_the_coupling_eV": 4.94, "valence_top_at": "near k = (0.46, 0, −0.5)", "conduction_bottom_at": "Γ", "valence_spin_splitting_meV": 0, "valence_spin_splitting_coefficient_α_eV_Å": 0, "conduction_spin_splitting_meV": 0, "conduction_spin_splitting_coefficient_α_eV_Å": 0}, "structure": {"cell": {"a": 6.347, "b": 12.575, "c": 9.351, "beta": 104.96}, "sites": [["Rb", "4e", 0.3382, 0.1559, 0.6321], ["Mg", "2a", 0, 0, 0], ["H", "4e", -0.0057, 0.184, 0.8534], ["H", "4e", 0.0738, 0.5949, 0.7664], ["H", "4e", 0.0926, 0.1256, 0.24], ["H", "4e", 0.3152, 0.0885, 0.209], ["H", "4e", 0.3295, 0.6383, 0.5259], ["H", "4e", 0.3375, 0.5574, 0.401], ["Se", "4e", 0.2722, 0.6374, 0.0956], ["O", "4e", 0.0195, 0.109, 0.8336], ["O", "4e", 0.0407, 0.6801, 0.1258], ["O", "4e", 0.1631, 0.1079, 0.1615], ["O", "4e", 0.2258, 0.5677, 0.9423], ["O", "4e", 0.2889, 0.5655, 0.4919], ["O", "4e", 0.403, 0.5607, 0.2335], ["O", "4e", 0.4312, 0.7396, 0.0868]], "relaxed_in": "r²SCAN", "starting_structure": "a calculated one from the Materials Project"}, "ground_state": {"method": "r²SCAN", "program": "dft", "energy_above_hull_meV_per_atom": 0, "magnetic_order": "none"}, "notes_on_the_results": {"notes": ["Without the coupling, neither edge is a threefold level that lies clear of the other bands, so no split-off energy is given."]}, "run_times": {"this_property": ["r²SCAN+SOC single point with band energies (62 atoms, 12 k-points, with a search for the band edges over many further k-points): 53 s on 16 vCPUs (Intel Xeon)."]}}